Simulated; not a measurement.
{"material": "amorphous Si₆₃Ti₂₅B₁₂ oxide", "family": "silicate glasses and oxynitrides", "design": {"base": "Si", "second": "Ti", "second_percent": 25, "third": "B", "third_percent": 12, "fourth": null, "fourth_percent": 0, "nitrogen": 0}, "nominal_atomic_percent": {"B": 4.08, "O": 65.99, "Si": 21.43, "Ti": 8.5}, "method": "One cell of this glass, which learned potentials quenched from the melt and DFT then relaxed. One cell's values scatter about the glass's. Springs kept the hot anions from pairing. So fast a quench leaves more disorder than a real glass has, and the composition may really crystallise or unmix. VASP then calculated the cells in r²SCAN+rVV10 at one k-point, without spin. A cell counts as relaxed if no force is over 0.15 eV/Å. A learned potential proposes how the ions follow a strain or a field, and directions in which it slides are pinned. That can leave one cell's modulus a fifth too high. The moduli are Voigt's averages, an upper bound. Neighbours are counted within 1.32 times the cation's usual distance to its three nearest anions, and their means are over the cations. The mean bond length averages each kind of bond's median. The formation energy is from the elements' crystals and molecules, whose runs had their own cutoff and k-meshes, with no correction. The electrons' responses are plain r²SCAN's. The spectrum is of independent electrons on a finer mesh, with the empty bands raised by HSE06's shift. Tauc's line is fitted where α is 30,000 to 200,000 per cm, and no gap is given where it ends well below the cells' lowest transitions. The index is at 633 nm, from ε∞ in a finite field, with that spectrum's dispersion.", "check_against_measurements": {"summary": "Against measurements on dense films and bulk glasses of oxides and oxynitrides, this method's mean error, and its root-mean-square error in a change, were: density 1% low and 5% (45 cases); Young's modulus 18% low and 21% (29 cases); index 1% high and 3% (34 cases); dielectric constant κ 3% low and 37% (76 cases); Tauc gap 13% low and 23% (31 cases, and 1 with no value). Over amorphous materials of all sorts, they were 1% high and 2% for 50 bond lengths, and 1% high and 13% for 53 coordination numbers. No formation energy or thermal conductivity was compared.", "properties": {"density": {"bar": "met", "least_change_taken_as_resolved": "12%"}, "Young's modulus": {"bar": "missed, with an error in a change of 21% (23% among films), against a bar of 11% and 64% for predicting no change", "least_change_taken_as_resolved": "26%"}, "refractive index": {"bar": "missed, with an error in a change of 4.1% among films, against a bar of 3.5% and 19% for predicting no change", "least_change_taken_as_resolved": "7%"}, "dielectric constant κ": {"bar": "missed, with an error in a change of 37% (45% among films), against a bar of 15% and 90% for predicting no change", "least_change_taken_as_resolved": "57%"}, "Tauc gap": {"bar": "missed, with an error in a change of 23%, against a bar of 9% and 39% for predicting no change", "least_change_taken_as_resolved": "26%"}, "mean bond length": {"bar": "missed, with an error in a change of 2.7% among films, against a bar of 2% and 22% for predicting no change", "least_change_taken_as_resolved": "4%"}, "mean coordination number": {"bar": "missed, with an error in a change of 13% (15% among films), against a bar of 10% and 69% for predicting no change", "least_change_taken_as_resolved": "17%"}}}, "atoms_in_the_cell": {"B": 4, "O": 66, "Si": 22, "Ti": 8}, "density_g_per_cm3": 2.279, "youngs_modulus_gpa": 44.869, "mean_coordination": 3.941, "mean_bond_length_angstrom": 1.651, "formation_energy_ev_per_atom": -2.981, "static_dielectric_constant": 4.563, "refractive_index": 1.568, "tauc_gap_ev": 5.266, "bulk_modulus_gpa": 21.888, "shear_modulus_gpa": 19.368, "electronic_dielectric_constant": 2.407, "hse06_gap_between_levels_at_gamma_ev": 5.27, "failures": [], "structure_from_the_learned_potential": {"cubic_cell_side_angstrom": 11.538, "positions_angstrom": {"B": [[1.697, 8.855, 1.562], [9.207, 3.038, 7.136], [2.014, 0.612, 10.63], [6.988, 0.549, 10.811]], "O": [[4.756, 0.84, 6.619], [2.607, 5.879, 11.535], [6.683, 9.564, 5.286], [0.092, 9.982, 8.231], [6.476, 7.166, 3.33], [9.582, 6.366, 5.91], [10.831, 10.332, 3.494], [6.782, 0.608, 4.986], [0.982, 0.444, 9.773], [9.515, 3.964, 1.338], [3.062, 4.294, 4.237], [8.521, 3.849, 6.258], [3.768, 7.627, 9.835], [8.691, 1.827, 7.521], [7.053, 10.049, 2.362], [4.339, 11.428, 4.164], [1.096, 5.935, 5.531], [11.497, 4.602, 3.17], [10.435, 3.426, 7.566], [7.337, 11.153, 7.361], [0.642, 3.053, 5.323], [2.443, 6.981, 7.623], [4.906, 2.443, 4.542], [0.144, 0.98, 7.356], [5.587, 4.746, 3.578], [1.39, 4.548, 7.698], [0.334, 8.769, 1.587], [3.865, 5.175, 8.943], [10.212, 8.639, 10.019], [5.064, 6.881, 7.52], [5.695, 0.811, 11.16], [0.352, 6.048, 10.151], [4.751, 7.416, 0.611], [1.923, 0.737, 2.768], [9.469, 9.755, 1.295], [1.862, 1.297, 0.253], [2.324, 8.453, 0.412], [8.878, 8.578, 3.894], [8.967, 6.062, 9.044], [2.385, 9.407, 2.61], [0.461, 4.552, 0.707], [6.645, 4.825, 8.312], [2.414, 11.17, 7.738], [7.05, 6.066, 6.086], [4.067, 11.08, 1.219], [2.402, 2.308, 7.479], [4.167, 2.341, 9.142], [10.886, 8.645, 5.51], [7.803, 11.348, 0.086], [7.788, 4.533, 10.766], [9.426, 8.609, 7.577], [7.398, 8.704, 0.196], [7.297, 5.378, 1.597], [4.918, 4.536, 6.186], [8.194, 5.164, 3.996], [11.481, 2.3, 1.913], [6.593, 6.835, 9.937], [3.275, 0.116, 10.276], [9.379, 11.002, 8.9], [11.538, 11.333, 1.191], [11.419, 6.935, 7.593], [9.062, 10.727, 5.4], [5.178, 9.857, 10.609], [1.833, 3.736, 10.232], [7.429, 1.036, 9.624], [9.451, 6.308, 0.175]], "Si": [[3.773, 6.714, 8.477], [0.892, 11.379, 8.235], [10.91, 10.036, 1.902], [5.88, 5.542, 7.053], [4.554, 11.212, 11.228], [4.61, 4.024, 4.643], [7.478, 10.903, 5.773], [3.313, 7.31, 11.405], [7.48, 5.54, 9.511], [11.07, 3.858, 1.796], [1.306, 5.054, 11.006], [0.905, 1.076, 1.546], [1.194, 6.074, 7.151], [7.924, 10.015, 0.986], [10.301, 7.612, 6.625], [9.937, 9.599, 4.609], [6.878, 5.605, 3.136], [8.262, 0.509, 8.351], [5.194, 0.949, 5.058], [8.52, 5.026, 0.608], [8.404, 5.325, 5.59], [10.127, 9.582, 8.698]], "Ti": [[3.23, 11.024, 2.793], [5.896, 8.171, 10.941], [0.525, 2.76, 7.072], [2.953, 3.636, 8.818], [3.625, 1.002, 7.983], [7.115, 8.799, 3.697], [10.217, 6.815, 10.152], [1.248, 4.503, 4.449]]}}, "structure_relaxed_by_dft": {"cubic_cell_side_angstrom": 11.523, "positions_angstrom": {"B": [[1.699, 8.842, 1.571], [9.204, 3.037, 7.119], [2.002, 0.624, 10.6], [6.972, 0.556, 10.806]], "O": [[4.762, 0.841, 6.629], [2.612, 5.864, 11.518], [6.682, 9.54, 5.306], [0.089, 9.961, 8.224], [6.439, 7.158, 3.324], [9.569, 6.361, 5.902], [10.828, 10.305, 3.492], [6.783, 0.607, 4.987], [0.975, 0.471, 9.731], [9.492, 3.966, 1.332], [3.053, 4.3, 4.215], [8.523, 3.849, 6.235], [3.762, 7.623, 9.824], [8.685, 1.833, 7.513], [7.039, 10.045, 2.383], [4.349, 11.385, 4.181], [1.085, 5.936, 5.524], [11.46, 4.611, 3.171], [10.437, 3.427, 7.552], [7.329, 11.138, 7.366], [0.665, 3.048, 5.304], [2.427, 6.982, 7.623], [4.882, 2.429, 4.542], [0.15, 0.97, 7.303], [5.591, 4.719, 3.566], [1.404, 4.532, 7.681], [0.333, 8.741, 1.577], [3.857, 5.173, 8.93], [10.19, 8.631, 10.02], [5.054, 6.88, 7.496], [5.674, 0.819, 11.152], [0.365, 6.032, 10.115], [4.77, 7.392, 0.606], [1.932, 0.753, 2.767], [9.454, 9.756, 1.304], [1.855, 1.302, 0.243], [2.347, 8.438, 0.433], [8.863, 8.558, 3.893], [8.967, 6.04, 9.011], [2.369, 9.405, 2.629], [0.457, 4.553, 0.708], [6.629, 4.812, 8.288], [2.417, 11.144, 7.719], [7.039, 6.063, 6.066], [4.029, 11.067, 1.216], [2.405, 2.29, 7.494], [4.164, 2.325, 9.152], [10.877, 8.634, 5.522], [7.78, 11.331, 0.094], [7.771, 4.519, 10.738], [9.398, 8.598, 7.579], [7.393, 8.683, 0.213], [7.278, 5.4, 1.574], [4.901, 4.533, 6.168], [8.188, 5.176, 3.972], [11.464, 2.301, 1.904], [6.599, 6.829, 9.906], [3.262, 0.11, 10.253], [9.366, 10.995, 8.898], [0.022, 11.306, 1.189], [11.392, 6.913, 7.602], [9.058, 10.71, 5.4], [5.173, 9.846, 10.597], [1.823, 3.717, 10.216], [7.419, 1.049, 9.621], [9.439, 6.304, 0.151]], "Si": [[3.769, 6.714, 8.463], [0.89, 11.36, 8.203], [10.902, 10.015, 1.898], [5.867, 5.539, 7.031], [4.539, 11.2, 11.214], [4.6, 4.015, 4.628], [7.475, 10.884, 5.779], [3.323, 7.294, 11.395], [7.476, 5.528, 9.481], [11.047, 3.861, 1.795], [1.306, 5.044, 10.991], [0.909, 1.079, 1.542], [1.188, 6.06, 7.148], [7.905, 10.004, 1.002], [10.28, 7.6, 6.631], [9.928, 9.577, 4.607], [6.863, 5.605, 3.118], [8.25, 0.523, 8.349], [5.192, 0.943, 5.062], [8.501, 5.029, 0.593], [8.394, 5.323, 5.569], [10.107, 9.572, 8.7]], "Ti": [[3.222, 11.011, 2.812], [5.901, 8.16, 10.923], [0.536, 2.752, 7.055], [2.956, 3.622, 8.819], [3.631, 0.979, 7.994], [7.096, 8.781, 3.709], [10.214, 6.801, 10.117], [1.243, 4.509, 4.435]]}}, "run_times": ["melt and quench on the learned potential PET-MAD-S 1.6 (with VASP's single points, to correct its pressure), 6 runs (97 to 103 atoms): 3,891 to 6,866 s each on 4 vCPUs (AMD EPYC, Intel Xeon).", "r²SCAN+rVV10 relaxation in VASP, 6 runs (97 to 103 atoms): 466 to 2,100 s each on 16 vCPUs (AMD EPYC).", "r²SCAN response to a field in VASP, 4 runs (97 to 103 atoms): 1,203 to 1,951 s each on 16 vCPUs (AMD EPYC).", "r²SCAN response to a field in VASP (again, by damped steps, as the Born charges had missed their sum rule), 4 runs (97 to 103 atoms): 1,900 to 4,005 s each on 16 vCPUs (AMD EPYC).", "r²SCAN+rVV10 force constants in VASP, 4 runs (97 to 103 atoms): 530 to 1,488 s each on 16 vCPUs (AMD EPYC).", "r²SCAN+rVV10 elastic constants in VASP, 6 runs (97 to 103 atoms): 1,151 to 1,487 s each on 16 vCPUs (AMD EPYC).", "HSE06 levels in VASP, 4 runs (97 to 103 atoms): 158 to 201 s each on 16 vCPUs (AMD EPYC, Intel Xeon).", "r²SCAN optical spectrum in VASP, 4 runs (97 to 103 atoms): 469 to 817 s each on 16 vCPUs (AMD EPYC)."]}